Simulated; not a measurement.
{"formula": "TiCo", "space_group": "Pm-3m", "property": "relaxed structure and ground state", "method": {"name": "vdW-DF3-opt2", "program": "VASP 6.6.1", "in_general": "The crystal is relaxed with density functional theory in VASP, a plane-wave PAW code, using vdW-DF3-opt2, a nonlocal van der Waals functional, with spin. DFT starts from a learned potential's guess (PET-MAD or PET-OMat) where that lies near the starting structure, and from the starting structure too where the guess goes far. A few collinear magnetic orders are tried wherever a moment survives, and the relaxation keeps the starting symmetry unless such an order lowers it. All this is at 0 K, for perfectly ordered crystals, without zero-point energy, spin–orbit coupling or a Hubbard U. VASP gives the energies, forces and stresses, and our own optimiser moves the atoms and the cell, with the stress corrected for the finite cutoff.", "caveats": ["This functional's exchange is a GGA's, which makes a magnetic insulator's gap far too narrow, or closes it. In our test rev-vdW-DF2 gave NiCl₂ 1.0 eV, where HSE06 gave 4.2."]}, "notes": ["This functional's exchange is a GGA's, which makes a magnetic insulator's gap far too narrow, or closes it. In our test rev-vdW-DF2 gave NiCl₂ 1.0 eV, where HSE06 gave 4.2."], "values": {"volume_Å3_per_atom": 12.9, "density_g_per_cm3": 6.88, "formation_energy_eV_per_atom": -0.416, "band_gap_eV": 0.0, "magnetic_order": "ferromagnetic", "net_spin_moment_μB_per_formula_unit": 0.76, "largest_atomic_spin_moment_μB": 0.8}, "structure": {"cell": {"a": 2.955}, "sites": [["Ti", "1a", 0, 0, 0], ["Co", "1b", 0.5, 0.5, 0.5]], "relaxed_in": "vdW-DF3-opt2", "starting_structure": "a calculated one from the Materials Project", "before_relaxation": {"space_group": "Pm-3m", "cell": {"a": 2.986}, "sites": [["Ti", "1a", 0, 0, 0], ["Co", "1b", 0.5, 0.5, 0.5]]}}, "notes_on_the_results": {"notes": ["Relaxed TiCo: space group Pm-3m, 2 atoms in the primitive cell, 12.90 Å³ per atom, 6.88 g/cm³", "Neighbours: Ti has 8 Co at 2.56 Å and 6 Ti at 2.95 Å. Co has 8 Ti at 2.56 Å and 6 Co at 2.95 Å.", "Formation energy: −0.416 eV per atom, from ω-Ti (space group P6/mmm; vdW-DF3-opt2 puts this form 12 meV per atom lower than hcp Ti) and ferromagnetic hcp Co (space group P6_3/mmc).", "Magnetism: ferromagnetic, with a net moment of 0.76 μB per formula unit (μ₀M = 0.345 T). The moments within atomic spheres, whose radii are about 0.4 of each atom's shortest bond and so grow with it, are Co 0.80 μB.", "This is the lowest state found from five collinear starts. On the structure relaxed from parallel spins, rougher runs with fewer k-points give the states these energies in meV per Co, by the share of Co–Co pairs that are opposed: parallel, −15.9; all at 2.95 Å (0.5 μB on Co), −5.9; 2/3 at 2.95 Å (0.4 μB on Co), −1.3; 1/3 at 2.95 Å (0.3 μB on Co), −0.7; no moments, 0. With each relaxed and with the full k-points, the best other state lies 16.8 meV per Co higher.", "Band gap (vdW-DF3-opt2): none, so it is a metal. The density of states at the Fermi level, averaged over about 0.1 eV, is 1.05 per eV per atom. Its spin polarisation is 24%, in favour of the majority spin."]}, "run_times": {"this_calculation": ["VASP, vdW-DF3-opt2 single point, 15 runs (light settings): from 14 s (2 atoms, 1,458 k-points) to 6.3 min (8 atoms, 512 k-points, spin-polarised) on 16 vCPUs, summing to 21 min.", "The learned potential PET-OMat, finite-difference Hessian to precondition DFT's relaxation, 15 runs: from 7 s to 9 s (both of those: 2 atoms) on 4 vCPUs (AMD EPYC), summing to 2.1 min.", "VASP, vdW-DF3-opt2 relaxation, 13 runs: from 47 s (2 atoms, 2,048 k-points, 3 steps) to 58 min (8 atoms, 180 k-points, spin-polarised, 6 steps) on 16 vCPUs, summing to 2.1 h.", "VASP, vdW-DF3-opt2 relaxation, unconverged, 2 runs (spin-polarised, 26 steps): 8.3 min (2 atoms, 4,394 k-points) and 22 min (4 atoms, 13×13×13 k-mesh) on 16 vCPUs.", "VASP, vdW-DF3-opt2 single point with band energies (2 atoms, 4,394 k-points, bands at 176 k-points, spin-polarised): 50 s on 16 vCPUs (Intel Xeon).", "Together these used 48 vCPU-hours."]}}